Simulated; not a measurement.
{"formula": "BaZr(BO3)2", "space_group": "R-3", "property": "point defect", "of": {"defect": "F on O's site"}, "method": {"name": "r²SCAN supercell at one k-point, searched from several starting structures in PBEsol, corrected for its size, and set against HSE06's band edges", "program": "VASP 6.6.1, with our DFT code for the band edges and the permittivity, and pydefect 0.10.1 for the correction"}, "notes": ["Charges from +1 to −1 were calculated, in a supercell of 60 atoms whose images lie 9.7 Å apart. There, at one mean-value k-point, away from Γ, VASP relaxed eleven defect structures with PBEsol, and then, with r²SCAN, the best at each charge that the defect held. A relaxation stops, often at its first step in the second functional, once it is predicted to gain under 4 meV more in the first or 8 meV in the second, and that gain is counted. One that runs out of steps may have up to 50 meV left. The size correction (after Kumagai and Oba) uses a static permittivity of 13.1 to 14.2 by axis.", "The remaining notes are on the crystal's structure and ground state.", "The gap in r²SCAN is typically 20 to 30% too narrow, by our tests."], "caution": "Some of these results are doubtful; see the notes after them.", "structure": {"cell": {"a": 5.182, "c": 16.957}, "sites": [["Ba", "3a", 0, 0, 0], ["Zr", "3b", 0, 0, 0.5], ["B", "6c", 0, 0, 0.2384], ["O", "18f", 0.0345, 0.4619, 0.9066]], "relaxed_in": "r²SCAN", "starting_structure": "a calculated one from the Alexandria database"}, "values": {"host_band_gap_eV": 6.05, "stable_charges": [1, -1], "transition_levels": [{"charges": "+1/-1", "above_valence_band_eV": 4.75, "below_conduction_band_eV": 1.31}], "formation_energy_with_fermi_level_at_valence_band_top_eV": {"+1": -2.61, "0": 2.6, "-1": 6.89}, "formation_energy_with_fermi_level_in_mid_gap_eV": 0.42, "growth_for_these_energies": {"favours_the_defect": "most", "chemical_potentials_from_elements_at_0_K_eV": {"F": -4.76, "O": -4.26}, "in_equilibrium_with": ["solid ZrO₂ from the Materials Project", "solid ZrB₂ from the Materials Project", "solid BaF₂ from the Materials Project", "solid Ba₃B₆O₁₁F₂ from the Materials Project"]}, "capture_of_a_carrier": {"charge_before": -1, "captures": "hole", "zero_phonon_line_eV": 4.29, "relaxation_energy_eV": 1.76, "mean_phonon_energy_meV": 83, "huang_rhys_factor": null, "classical_barrier_to_nonradiative_capture_eV": 0.91, "emission_peak_if_radiative_eV": 2.53, "emission_width_at_300_K_eV": 0.94}}, "ground_state": {"method": "r²SCAN", "program": "our DFT code", "energy_above_hull_meV_per_atom": 0, "magnetic_order": "none"}, "notes_on_the_results": {"notes": ["Aligned by the mean electrostatic potential, HSE06's valence-band top lies 0.81 eV below r²SCAN's, and its conduction-band bottom 0.36 eV above r²SCAN's, whose gap is 4.88 eV with the supercell's settings. Unless it is said below, a deep level stays put while those edges move, so its depth changes by that edge's shift.", "The level (+1/−1) takes more than one electron at once (negative U), and there the charge 0 lies 0.45 eV higher.", "At a charge of +1, it has 1 B at 1.46 Å, where O had 1 B at 1.37 Å and 1 Zr at 2.09 Å (of which 1 Zr is now 2.33 Å away). At a charge of −1, it has 1 Zr at 2.15 Å, 2 B at 2.34 to 2.60 Å, 2 O at 2.59 Å and 2 Ba at 2.66 to 2.83 Å, where O had 1 B at 1.37 Å, 1 Zr at 2.09 Å and 1 Ba at 2.80 Å, and lies 1.1 Å off the site.", "At a charge of −1 the defect can capture a hole from the valence-band top, which frees 4.29 eV. The atoms then move, by 5.5 amu^½ Å in mass-weighted distance, and give 1.76 eV to phonons, so the emission peaks at 2.53 eV. Of that relaxation, 0.48 eV is the correction for the cell's size, mostly for the ions' polarisation beyond it. The motion and its forces are only those within the cell. By the forces that set off that motion, the phonons' mean energy is 83 meV, and so the Huang–Rhys factor is 21. That makes the band 0.90 eV wide at half its height in the cold, and 0.94 eV at 300 K. The two states' parabolas cross 0.91 eV up, which is the classical barrier to capture without light. Any error in HSE06's gap passes into these energies. This capture is at the level (0/−1), 4.29 eV above the valence-band top and 1.76 eV below the conduction-band bottom. That isn't among the levels above, since the state at a charge of 0 misses being stable by 0.45 eV where it comes nearest. In that state, with one unpaired electron and 56% of the atoms' spin on one B, it has 1 Zr at 2.11 Å, 1 B at 2.17 Å and 1 Ba at 2.70 Å, where O had 1 B at 1.37 Å, 1 Zr at 2.09 Å and 1 Ba at 2.80 Å, and lies 0.5 Å off the site. Stiff modes rule the phonons' mean energy, and far softer ones the atoms' motion, so that Huang–Rhys factor can't be trusted. The hole is taken from its band's edge, though by this method it first traps itself in this crystal, by 0.74 eV, which would lower the zero-phonon line by as much. In our tests in GaN, this method's emission peaks were 0.15 to 0.9 eV too low.", "F₂ and O₂ are taken as no richer than at 1000 K and 1 bar, and all else is at 0 K. With the Fermi level less than 2.61 eV above the valence-band top its energy is below zero, so it would form until it had pushed the Fermi level back.", "Only the nearest neighbours are listed, so longer bonds may be left out. HSE06 often makes so wide a gap too narrow, by a few tenths of an eV or, in the widest, by over 2 eV, so levels may lie further from one edge or both than is given, and one just inside the true gap may be missed. The edges' error also passes into the formation energies of charged states, and of those with a shallow or localised carrier.", "Another form of this crystal is 1 meV per atom lower, so this one may be unstable to a distortion that this supercell can't hold."], "on_the_method": {"known_error": "Twenty donors' levels were 0.15 eV from measured ones on average, but the seven deeper than 0.1 eV were 0.4 off and the worst 1.4; formation energies were 0.5 eV off for Schottky and Frenkel pairs, nearly all in halides, and a like calculation of neutral oxygen vacancies was 0.8 eV off."}}, "run_times": {"this_property": ["Our DFT code, r²SCAN single point (10 atoms, 81 k-points): 5 s on 4 vCPUs (Intel Xeon).", "Our DFT code, HSE06 single point with band energies (10 atoms, 50 k-points, bands at 1 k-point): 13 s on 16 vCPUs (Intel Xeon).", "Our DFT code, r²SCAN single point with band energies (10 atoms, 196 k-points, bands at 4 k-points): 8 s on 4 vCPUs (Intel Xeon).", "Our DFT code, r²SCAN DFPT Γ-point phonons, permittivity and Born charges with their ground state (10 atoms, 81 k-points, further k-points of its own for the field's response): 11 s on 16 vCPUs (AMD EPYC).", "pydefect, finite-size charge corrections, 11 runs: 2 to 3 s each on 4 vCPUs (AMD EPYC), summing to 24 s.", "Its runs, timed or not, include those on the perfect crystal, and any on an element, but not those behind its hull of competing phases."]}}